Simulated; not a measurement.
{"what": "The passage of one Cd atom through graphene with a four-atom hole (one C and its three neighbours) whose 6 rim atoms each carry one H.", "series": ["Metals through graphene with a four-atom hole (one C and its three neighbours) whose 6 rim atoms each carry one H (the metal changes)", "Cd through openings in graphene (the opening changes)"], "method": "Plane-wave PAW DFT in our DFT code, with a smooth cutoff about 510 eV, Gaussian smearing of 0.05 eV, a dipole correction and a search for lower electronic states at each minimum and top. Structures, and every value that names no other method, are from r²SCAN+rVV10 on a shifted 2×2 k-mesh, at its own lattice constant. The values of HSE06+rVV10, rev-vdW-DF2, RPBE are single points at those structures, and not their own minima or saddles. HSE06's rVV10 has our DFT code's own fitted damping. RPBE has no dispersion. Each value under energies includes the change that r²SCAN+rVV10 gave on a shifted 4×4 k-mesh. The periodic cell is neutral, with one guest, and the sheet free-standing, with no substrate, metal film or field. Energies are static, with no zero-point or thermal terms, and with collinear spin and no spin–orbit coupling.", "search": "The learned potential PET-MAD-S 1.6 proposed the structures: it dropped the atom on up to ten spots of each face (or of one, where they're alike) and put it at 16 random places in the sheet, all within 3.0 Å of the defect's middle, and relaxed 6 ways through, of which 1 had its minima relaxed in DFT. The minima and tops given here were then relaxed in r²SCAN+rVV10, with every atom free and the cell fixed, the tops by a climbing elastic band. The atom was also dropped into the widest channel in r²SCAN+rVV10 itself. The path is the lowest over all those hops, which may be joined through copies by symmetry. Hops that looked far lower than the highest weren't climbed. No path was tried on which the atom stays behind in place of one of the sheet's, so a lower route may exist.", "lab_check": "The barriers are unchecked, as we found no measured one for a metal's passage through a known opening. Against related measurements, mostly on supported sheets or bulk crystals, r²SCAN+rVV10 missed two of our marks. Taking a top under the free atom's energy plus 0.3 eV as passable, it gave 4 of 5 reported outcomes (3 of them inferred with DFT's help), but not the only one that was blocked, Au at bilayer silica. For K on graphene it gave a binding 46% (0.46 eV) stronger, and a height just over 7% lower, than those on graphite, against marks of 25% and 7%. It met our marks on 6 bond lengths in graphene's holes (1.2% off on average; 4 are EXAFS fits of N-doped carbon powders) and on adatoms' sites and magnetism (5 of 6 right, but not Co's site).", "known_errors": "The search can miss a lower path or minimum. A second one, with other random starts and twice the effort, moved 5 of 58 random cases' barriers by over 0.1 eV: one down by 0.4 eV (53%), and four up by 8 to 14%. Another learned potential led DFT to a barrier over 0.1 eV lower in 2 of 27 (by 4 to 5%), and to such a deeper minimum in 1 of 28 (by 7% of its binding). Cells about twice as large moved 10 barriers by 0.05 eV on average (1.5% of their mean, but 45% of the smallest), and their binding energies by up to 7%, though the cases that depend most on the k-mesh weren't among them. In 4 cases VASP, on the same structures, differed by up to 0.02 eV in the barrier (at most 8%) and up to 0.13 eV in the binding energy (29% of that one).", "definitions": "A minimum counts if the guest has pulled none of the sheet's atoms from its place and lies within 3.8 Å of the defect's axis, or else only where no other was found. A landing is the lowest such one that an atom dropped from that side relaxed into, which can lie within the sheet, or at which the proposed paths stopped at over 0.5 Å from the middle on that side, if the way from there has the same top. A barrier is the path's top over that landing, so it leaves out the energy to get away again afterwards. The binding energy is the free atom's and the empty sheet's, less that of the deepest minimum that counts, which needn't lie on the path. A height is over the sheet's middle plane, as that lies about the atom. The solid metal is hcp Cd.", "empty_sheet": {"cell": "C68H6", "unstrained_lattice_constant_A": 2.455, "faces_are_alike": true, "widest_straight_channel_radius_to_the_nuclei_A": 1.66, "buckling_A": 1.85, "cell_moment_muB": {"r²SCAN+rVV10": 2.0, "HSE06+rVV10": 2.0, "rev-vdW-DF2": 2.0, "RPBE": 2.0}, "work_function_of_the_upper_face_eV": 4.23, "about": "This is the lowest form that was found from starts near the plain cut. One whose atoms have hopped to other sites could be lower.", "largest_move_as_the_opening_relaxed_A": 1.59}, "free_atom_moment_muB": {"r²SCAN+rVV10": 0.0, "HSE06+rVV10": 0.0, "rev-vdW-DF2": 0.0, "RPBE": 0.0}, "outcome": "In r²SCAN+rVV10 the cell's moment is 2 μB at the upper landing and 0 at the top, so the barrier assumes that the spin changes freely on the way.", "energies": {"barrier_from_above_eV": {"r²SCAN+rVV10": 2.49, "HSE06+rVV10": 2.61, "rev-vdW-DF2": 2.52, "RPBE": 2.73}, "binding_energy_eV": {"r²SCAN+rVV10": 0.22, "HSE06+rVV10": 0.21, "rev-vdW-DF2": 0.17, "RPBE": -0.13}, "top_over_the_free_atom_eV": {"r²SCAN+rVV10": 2.26, "HSE06+rVV10": 2.4, "rev-vdW-DF2": 2.34, "RPBE": 2.87}, "deepest_minimum_over_the_solid_metal_eV": {"r²SCAN+rVV10": 1.11}, "top_over_the_solid_metal_eV": {"r²SCAN+rVV10": 3.59}, "deepest_minimum_over_an_adatom_on_the_perfect_sheet_eV": {"r²SCAN+rVV10": -0.05, "HSE06+rVV10": -0.04, "rev-vdW-DF2": -0.03, "RPBE": 0.02}, "top_over_an_adatom_on_the_perfect_sheet_eV": {"r²SCAN+rVV10": 2.44, "HSE06+rVV10": 2.58, "rev-vdW-DF2": 2.48, "RPBE": 2.75}}, "agreement": {"barrier_from_above": "The 4 functionals span 0.24 eV (10% of r²SCAN+rVV10's value), and agree on the sign.", "binding_energy": "The 4 functionals span 0.35 eV (159% of r²SCAN+rVV10's value), and differ in sign.", "top_over_the_free_atom": "The 4 functionals span 0.61 eV (27% of r²SCAN+rVV10's value), and agree on the sign."}, "rates": {"about": "log₁₀ of the passages a second of an atom at the upper landing, by Arrhenius's law with an assumed, and not calculated, attempt frequency of 10¹³ per second. It leaves out getting away on the far side, and the atom's leaving by easier ways.", "at_100_C": {"r²SCAN+rVV10": -20.6, "HSE06+rVV10": -22.3, "rev-vdW-DF2": -21.0, "RPBE": -23.9, "spread_in_decades": 3.2}, "at_400_C": {"r²SCAN+rVV10": -5.6, "HSE06+rVV10": -6.5, "rev-vdW-DF2": -5.9, "RPBE": -7.4, "spread_in_decades": 1.8}}, "landing_from_above": {"height_A": 3.27, "nearest_neighbours_A": {"H": [3.29], "C": [3.48, 3.6, 3.62, 3.63]}, "guest_hirshfeld_moment_muB": 0.0, "guest_bader_charge_e": 0.04, "largest_move_of_a_sheet_atom_A": 0.03, "cell_moment_muB": {"r²SCAN+rVV10": 2.0, "HSE06+rVV10": 2.0, "rev-vdW-DF2": 2.0, "RPBE": 2.0}, "work_function_of_the_upper_face_eV": 4.3}, "top_of_the_path": {"height_A": -0.03, "nearest_neighbours_A": {"C": [2.2, 2.2]}, "guest_hirshfeld_moment_muB": 0.0, "guest_bader_charge_e": 0.77, "largest_move_of_a_sheet_atom_A": 1.97, "cell_moment_muB": {"r²SCAN+rVV10": 0.0, "HSE06+rVV10": 0.0, "rev-vdW-DF2": 0.0, "RPBE": 0.0}, "work_function_of_the_upper_face_eV": 4.13, "energy_of_bending_the_sheet_alone_eV": 2.16}, "path": {"about": "From above to below, in r²SCAN+rVV10, without the finer mesh. Energies count from the landing from above, and the images' include the smearing's entropy.", "steps": [{"minimum_eV": 0.0, "height_A": 3.27, "nearest_neighbours_A": {"H": [3.29], "C": [3.48, 3.6, 3.62, 3.63]}}, {"hop": "climbed", "top_eV": 2.5, "images_height_A": [3.27, 3.03, 3.29, 2.36, -0.03, -2.06, -3.3, -3.29, -3.27], "images_eV": [0.0, 0.14, 0.03, 0.91, 2.5, 1.6, 0.01, 0.29, 0.0], "images_cell_moment_muB": [2.0, 2.0, 2.0, 2.0, 0.0, 2.0, 2.0, 2.0, 2.0], "its_dips_relaxed": [{"minimum_eV": 0.0, "height_A": 3.27, "nearest_neighbours_A": {"H": [3.29], "C": [3.47, 3.6, 3.63, 3.65]}}, {"minimum_eV": 0.0, "height_A": -3.27, "nearest_neighbours_A": {"H": [3.28], "C": [3.49, 3.61, 3.61, 3.62]}}]}, {"minimum_eV": 0.0, "height_A": -3.27, "nearest_neighbours_A": {"H": [3.29], "C": [3.48, 3.6, 3.62, 3.63]}}], "crosses_this_far_from_the_axis_A": 0.8}, "structures": {"about": "Cartesian positions in Å, from r²SCAN+rVV10, of the guest and of 24 of the sheet's atoms about its way.", "cell": [[14.728, 0.0, 0.0], [-7.364, 12.755, 0.0], [0.0, 0.0, 14.0]], "empty": ["C -1.37 2.21 0.92", "C -1.26 3.55 0.54", "C 1.23 -2.29 -0.92", "C 2.45 -2.87 -0.54", "C 2.52 0.05 -0.02", "C 3.68 -0.70 -0.20", "C 1.30 2.16 0.02", "C 2.51 1.45 0.00", "C -0.01 4.25 0.35", "C 1.24 3.54 0.20", "C 3.73 2.15 0.00", "C -3.67 -0.69 0.25", "C -2.43 -2.83 -0.25", "C -2.55 0.05 0.67", "C -3.72 2.15 0.33", "C -2.54 1.46 0.68", "C -1.23 -2.23 -0.67", "C -0.01 -2.93 -0.68", "H -1.23 -1.19 -0.97", "H -1.65 -0.47 0.97", "H -0.54 1.70 1.38", "H 0.41 1.59 -0.18", "H 1.58 -0.44 0.17", "H 1.20 -1.31 -1.38"], "landing_from_above": ["Cd 0.78 -2.46 2.65", "C -1.37 2.21 0.93", "C -1.26 3.55 0.55", "C 1.23 -2.29 -0.94", "C 2.45 -2.87 -0.55", "C 2.52 0.05 -0.01", "C 3.68 -0.70 -0.19", "C 1.30 2.15 0.04", "C 2.51 1.45 0.02", "C -0.01 4.25 0.36", "C 1.24 3.54 0.21", "C 3.73 2.15 0.01", "C -3.67 -0.69 0.25", "C -2.43 -2.83 -0.25", "C -2.55 0.05 0.68", "C -3.72 2.15 0.33", "C -2.54 1.46 0.68", "C -1.23 -2.23 -0.68", "C -0.01 -2.93 -0.70", "H -1.23 -1.19 -0.97", "H -1.65 -0.47 0.97", "H -0.54 1.70 1.39", "H 0.41 1.58 -0.15", "H 1.58 -0.44 0.18", "H 1.21 -1.31 -1.38"], "top_of_the_path": ["Cd 0.00 0.81 -0.04", "C -1.34 2.20 1.03", "C -1.24 3.52 0.35", "C 1.22 -2.22 -0.13", "C 2.45 -2.85 -0.33", "C 2.68 0.08 -1.19", "C 3.76 -0.71 -0.74", "C 1.35 2.22 -1.06", "C 2.60 1.46 -0.97", "C 0.00 4.17 -0.01", "C 1.24 3.52 -0.37", "C 3.75 2.13 -0.49", "C -3.76 -0.71 0.74", "C -2.45 -2.84 0.33", "C -2.68 0.08 1.19", "C -3.75 2.13 0.50", "C -2.60 1.45 0.96", "C -1.22 -2.22 0.10", "C 0.00 -2.89 0.00", "H -1.22 -1.15 -0.10", "H -1.82 -0.42 1.61", "H -0.77 2.15 1.96", "H 0.81 2.18 -2.01", "H 1.83 -0.41 -1.63", "H 1.22 -1.15 0.05"]}, "run_times": ["relaxation with r²SCAN+rVV10 in our DFT code (2 atoms): 4 s on 8 vCPUs (AMD EPYC).", "starting structures, relaxed by the learned potential PET-MAD-S 1.6 (74 atoms): 132 s on 4 vCPUs (AMD EPYC).", "r²SCAN+rVV10 relaxations in our DFT code, with searches for lower electronic states, 19 runs (74 to 75 atoms): 199 to 969 s each on 16 vCPUs (AMD EPYC, Intel Xeon).", "a search for resting places and paths, by the learned potential PET-MAD-S 1.6 (75 atoms): 422 s on 8 vCPUs (Intel Xeon).", "r²SCAN+rVV10 climbing elastic band in our DFT code, with a search for lower electronic states at its top (75 atoms): 1,336 s on 16 vCPUs (AMD EPYC).", "single points in our DFT code, with searches for lower electronic states, by r²SCAN+rVV10, rev-vdW-DF2, RPBE, 4 runs (1 to 75 atoms): 33 to 1,591 s each on 16 vCPUs (AMD EPYC, Intel Xeon).", "HSE06+rVV10 single point in our DFT code, started from r²SCAN+rVV10's, with searches for lower electronic states, 2 runs (75 atoms): 55 to 75 s each on one H100.", "single points in our DFT code, with searches for lower electronic states, by r²SCAN+rVV10 (74 atoms): 187 s on 16 vCPUs (Intel Xeon 6975P-C).", "HSE06+rVV10 single point in our DFT code, started from r²SCAN+rVV10's, with searches for lower electronic states, 2 runs (1 to 74 atoms): 11 to 47 s each on one H200.", "r²SCAN+rVV10 relaxation of the solid metal in our DFT code (2 atoms): 16 s on 8 vCPUs (Intel Xeon)."]}